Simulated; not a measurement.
{"formula": "Sb2O(SO4)(TeO3)", "space_group": "P-1", "property": "band gap under pressure", "method": {"name": "r²SCAN, from cells of slightly less and more volume with the shape and atoms relaxed, at 0 K", "program": "dft", "known_error": "In our tests of r²SCAN on nine mostly stiff crystals without moments, the gap's dE/d ln V was on average 1.0 eV from the measured one and its dE/dP 7 meV per GPa, though a soft crystal's error per GPa can be many times that."}, "notes": ["The slopes leave out spin–orbit coupling, which can change them.", "The remaining notes are on the crystal's structure and ground state.", "The gap in r²SCAN is typically 20 to 30% too narrow, by our tests."], "caution": "Some of these results are doubtful; see the notes after them.", "values": {"gap_slope_with_pressure_meV_per_GPa": -24.3, "gap_slope_with_log_volume_eV": 0.9, "least_direct_gap_slope_with_log_volume_eV": null, "hydrostatic_bulk_modulus_GPa": 37.0}, "structure": {"cell": {"a": 5.631, "b": 7.328, "c": 9.638, "alpha": 96.9, "beta": 90.74, "gamma": 110.42}, "sites": [["Sb", "2i", 0.1509, 0.1256, 0.1936], ["Sb", "2i", 0.1514, 0.8353, 0.5015], ["Te", "2i", 0.2194, 0.5348, 0.7677], ["S", "2i", 0.3991, 0.7492, 0.1104], ["O", "2i", 0.0555, 0.0337, 0.3819], ["O", "2i", 0.0593, 0.7039, 0.7036], ["O", "2i", 0.1468, 0.3818, 0.5853], ["O", "2i", 0.276, 0.861, 0.2103], ["O", "2i", 0.2671, 0.5385, 0.1165], ["O", "2i", 0.3312, 0.1895, 0.8469], ["O", "2i", 0.3629, 0.7954, 0.9666], ["O", "2i", 0.4685, 0.3117, 0.2973]], "relaxed_in": "r²SCAN", "starting_structure": "a calculated one from the Open Quantum Materials Database"}, "ground_state": {"method": "r²SCAN", "program": "dft", "energy_above_hull_meV_per_atom": 0, "band_gap_eV": 3.9, "band_gap_with_spin_orbit_eV": 3.84, "magnetic_order": "none"}, "notes_on_the_results": {"notes": ["With 2% less and more volume (steps of 0.02 in ln V), and the shape and atoms relaxed, the pressure changes by +0.81 and −0.67 GPa, which is a bulk modulus of 37.0 GPa. Each 1% of volume changes a by 0.30%, b by 0.49% and c by 0.20%, and the angles too.", "The r²SCAN gap changes by −18 meV when squeezed and by +18 meV when stretched, so dE/d ln V is 0.90 eV and dE/dP is −24.3 meV per GPa.", "The least direct gap changes by −18 meV when squeezed and by −1 meV when stretched. Those make no single slope. The squeezed side alone gives a dE/d ln V of 0.88 eV and the stretched side −0.04, and neither counts as a result.", "A slope of under 1 eV in the volume is within the method's error, so even its sign is unsure."]}, "run_times": {"this_property": ["r²SCAN relaxation in a fixed cell, 11 runs (24 atoms, 120 k-points): from 43 s (5 steps) to 94 s (9 steps) on 16 vCPUs (AMD EPYC), summing to 12 min.", "r²SCAN single point with band energies, 3 runs (24 atoms, 24 k-points): from 9 s (bands at 39 k-points) to 20 s (bands at 79 k-points) on 16 vCPUs (AMD EPYC), summing to 46 s.", "Together these used 3.3 vCPU-hours."]}}